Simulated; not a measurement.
{"what": "The passage of one Li atom through graphene with a single C vacancy, at 6% biaxial tension.", "series": ["Metals through graphene with a single C vacancy, at 6% biaxial tension (the metal changes)", "Li through graphene with a single C vacancy, under biaxial tension (the strain changes)"], "method": "Plane-wave PAW DFT in our DFT code, with a smooth cutoff about 390 eV, Gaussian smearing of 0.05 eV, a dipole correction and a search for lower electronic states at each minimum and top. Structures, and every value that names no other method, are from r²SCAN+rVV10 on a shifted 2×2 k-mesh, at its own lattice constant. The values of HSE06+rVV10, rev-vdW-DF2, RPBE are single points at those structures, and not their own minima or saddles. HSE06's rVV10 has our DFT code's own fitted damping. RPBE has no dispersion. Each value under energies includes the change that r²SCAN+rVV10 gave on a shifted 4×4 k-mesh. The periodic cell is neutral, with one guest, and the sheet free-standing, with no substrate, metal film or field. Energies are static, with no zero-point or thermal terms, and with collinear spin and no spin–orbit coupling.", "search": "The learned potential PET-MAD-S 1.6 proposed the structures: it dropped the atom on up to ten spots of each face (or of one, where they're alike) and put it at 16 random places in the sheet, all within 2.3 Å of the defect's middle, and relaxed 2 ways through, of which 1 had its minima relaxed in DFT. The minima and tops given here were then relaxed in r²SCAN+rVV10, with every atom free and the cell fixed, the tops by a climbing elastic band. The atom was also dropped into the widest channel in r²SCAN+rVV10 itself. The path is the lowest over all those hops, which may be joined through copies by symmetry. Hops that looked far lower than the highest weren't climbed. No path was tried on which the atom stays behind in place of one of the sheet's, so a lower route may exist.", "lab_check": "The barriers are unchecked, as we found no measured one for a metal's passage through a known opening. Against related measurements, mostly on supported sheets or bulk crystals, r²SCAN+rVV10 missed two of our marks. Taking a top under the free atom's energy plus 0.3 eV as passable, it gave 4 of 5 reported outcomes (3 of them inferred with DFT's help), but not the only one that was blocked, Au at bilayer silica. For K on graphene it gave a binding 46% (0.46 eV) stronger, and a height just over 7% lower, than those on graphite, against marks of 25% and 7%. It met our marks on 6 bond lengths in graphene's holes (1.2% off on average; 4 are EXAFS fits of N-doped carbon powders) and on adatoms' sites and magnetism (5 of 6 right, but not Co's site).", "known_errors": "The search can miss a lower path or minimum. A second one, with other random starts and twice the effort, moved 5 of 58 random cases' barriers by over 0.1 eV: one down by 0.4 eV (53%), and four up by 8 to 14%. Another learned potential led DFT to a barrier over 0.1 eV lower in 2 of 27 (by 4 to 5%), and to such a deeper minimum in 1 of 28 (by 7% of its binding). Cells about twice as large moved 10 barriers by 0.05 eV on average (1.5% of their mean, but 45% of the smallest), and their binding energies by up to 7%, though the cases that depend most on the k-mesh weren't among them. In 4 cases VASP, on the same structures, differed by up to 0.02 eV in the barrier (at most 8%) and up to 0.13 eV in the binding energy (29% of that one).", "definitions": "A minimum counts if the guest has pulled none of the sheet's atoms from its place and lies within 3.1 Å of the defect's axis, or else only where no other was found. A landing is the lowest such one that an atom dropped from that side relaxed into, which can lie within the sheet, or at which the proposed paths stopped at over 0.5 Å from the middle on that side, if the way from there has the same top. A barrier is the path's top over that landing, so it leaves out the energy to get away again afterwards. The binding energy is the free atom's and the empty sheet's, less that of the deepest minimum that counts, which needn't lie on the path. A height is over the sheet's middle plane, as that lies about the atom. The solid metal is bcc Li.", "empty_sheet": {"cell": "C71", "unstrained_lattice_constant_A": 2.455, "faces_are_alike": true, "widest_straight_channel_radius_to_the_nuclei_A": 1.75, "buckling_A": 0.0, "cell_moment_muB": {"r²SCAN+rVV10": 2.0, "HSE06+rVV10": 2.0, "rev-vdW-DF2": 2.0, "RPBE": 2.0}, "work_function_of_the_upper_face_eV": 4.76, "about": "This is the lowest form that was found from starts near the plain cut. One whose atoms have hopped to other sites could be lower.", "largest_move_as_the_opening_relaxed_A": 0.28}, "free_atom_moment_muB": {"r²SCAN+rVV10": 1.0, "HSE06+rVV10": 1.0, "rev-vdW-DF2": 1.0, "RPBE": 1.0}, "outcome": "In r²SCAN+rVV10 the opening holds the atom 1.4 eV more tightly than the perfect sheet does, so getting away costs more than passing.", "energies": {"barrier_from_above_eV": {"r²SCAN+rVV10": 1.15, "HSE06+rVV10": 1.06, "rev-vdW-DF2": 1.17, "RPBE": 1.23}, "binding_energy_eV": {"r²SCAN+rVV10": 3.34, "HSE06+rVV10": 3.42, "rev-vdW-DF2": 3.44, "RPBE": 3.13}, "top_over_the_free_atom_eV": {"r²SCAN+rVV10": -2.19, "HSE06+rVV10": -2.36, "rev-vdW-DF2": -2.27, "RPBE": -1.9}, "deepest_minimum_over_the_solid_metal_eV": {"r²SCAN+rVV10": -1.72}, "top_over_the_solid_metal_eV": {"r²SCAN+rVV10": -0.57}, "deepest_minimum_over_an_adatom_on_the_perfect_sheet_eV": {"r²SCAN+rVV10": -1.41, "HSE06+rVV10": -1.55, "rev-vdW-DF2": -1.61, "RPBE": -1.56}, "top_over_an_adatom_on_the_perfect_sheet_eV": {"r²SCAN+rVV10": -0.26, "HSE06+rVV10": -0.49, "rev-vdW-DF2": -0.44, "RPBE": -0.33}}, "agreement": {"barrier_from_above": "The 4 functionals span 0.17 eV (15% of r²SCAN+rVV10's value), and agree on the sign.", "binding_energy": "The 4 functionals span 0.31 eV (9% of r²SCAN+rVV10's value), and agree on the sign.", "top_over_the_free_atom": "The 4 functionals span 0.46 eV (21% of r²SCAN+rVV10's value), and agree on the sign."}, "rates": {"about": "log₁₀ of the passages a second of an atom at the upper landing, by Arrhenius's law with an assumed, and not calculated, attempt frequency of 10¹³ per second. It leaves out getting away on the far side, and the atom's leaving by easier ways.", "at_100_C": {"r²SCAN+rVV10": -2.5, "HSE06+rVV10": -1.3, "rev-vdW-DF2": -2.8, "RPBE": -3.6, "spread_in_decades": 2.3}, "at_400_C": {"r²SCAN+rVV10": 4.4, "HSE06+rVV10": 5.1, "rev-vdW-DF2": 4.2, "RPBE": 3.8, "spread_in_decades": 1.3}}, "landing_from_above": {"height_A": 1.27, "nearest_neighbours_A": {"C": [2.13, 2.13, 2.13]}, "guest_hirshfeld_moment_muB": 0.09, "guest_bader_charge_e": 0.9, "largest_move_of_a_sheet_atom_A": 0.07, "cell_moment_muB": {"r²SCAN+rVV10": 3.0, "HSE06+rVV10": 3.0, "rev-vdW-DF2": 3.0, "RPBE": 3.0}, "work_function_of_the_upper_face_eV": 4.37}, "top_of_the_path": {"height_A": -0.0, "nearest_neighbours_A": {"C": [1.85, 1.85, 1.87]}, "guest_hirshfeld_moment_muB": 0.15, "guest_bader_charge_e": 0.84, "largest_move_of_a_sheet_atom_A": 0.13, "cell_moment_muB": {"r²SCAN+rVV10": 3.0, "HSE06+rVV10": 3.0, "rev-vdW-DF2": 3.0, "RPBE": 3.0}, "work_function_of_the_upper_face_eV": 4.72, "energy_of_bending_the_sheet_alone_eV": 0.33}, "path": {"about": "From above to below, in r²SCAN+rVV10, without the finer mesh. Energies count from the landing from above, and the images' include the smearing's entropy.", "steps": [{"minimum_eV": 0.0, "height_A": 1.27, "nearest_neighbours_A": {"C": [2.13, 2.13, 2.13]}}, {"hop": "climbed", "top_eV": 1.15, "images_height_A": [1.27, 0.76, -0.0, -0.74, -1.27], "images_eV": [0.0, 0.39, 1.15, 0.42, 0.0], "images_cell_moment_muB": [3.0, 3.0, 3.0, 3.0, 3.0]}, {"minimum_eV": 0.0, "height_A": -1.27, "nearest_neighbours_A": {"C": [2.13, 2.13, 2.13]}}], "crosses_this_far_from_the_axis_A": 0.1}, "structures": {"about": "Cartesian positions in Å, from r²SCAN+rVV10, of the guest and of 24 of the sheet's atoms about its way.", "cell": [[15.612, 0.0, 0.0], [-7.806, 13.521, 0.0], [0.0, 0.0, 14.0]], "empty": ["C 1.52 -0.88 0.00", "C -1.30 2.32 0.00", "C 0.02 1.78 0.00", "C -1.31 3.82 0.00", "C 1.34 -2.29 0.00", "C 2.64 -3.04 0.00", "C 2.65 -0.02 0.00", "C 3.95 -0.77 0.00", "C 1.32 2.34 0.00", "C 2.62 1.53 0.00", "C 0.00 4.55 0.00", "C 1.32 3.83 0.00", "C 3.93 -2.27 0.00", "C 3.90 2.26 0.00", "C -3.96 -0.77 0.00", "C -3.94 -2.28 0.00", "C -2.65 -3.06 0.00", "C -2.66 -0.03 0.00", "C -1.53 -0.91 0.00", "C -3.90 2.25 0.00", "C -2.61 1.51 0.00", "C 0.00 -4.51 0.00", "C -1.36 -2.31 0.00", "C -0.01 -3.04 0.00"], "landing_from_above": ["Li 0.00 0.00 1.29", "C 1.50 -0.87 0.05", "C -1.30 2.33 0.01", "C 0.00 1.74 0.05", "C -1.32 3.82 0.00", "C 1.36 -2.29 0.01", "C 2.65 -3.05 0.00", "C 2.67 -0.03 0.01", "C 3.96 -0.77 0.00", "C 1.31 2.33 0.01", "C 2.62 1.52 0.01", "C 0.00 4.55 0.00", "C 1.32 3.82 0.00", "C 3.94 -2.27 0.00", "C 3.90 2.25 0.00", "C -3.96 -0.77 0.00", "C -3.94 -2.27 0.00", "C -2.65 -3.05 0.00", "C -2.67 -0.03 0.01", "C -1.50 -0.87 0.05", "C -3.90 2.25 0.00", "C -2.62 1.52 0.01", "C 0.00 -4.51 0.00", "C -1.36 -2.29 0.01", "C 0.00 -3.03 0.01"], "top_of_the_path": ["Li -0.10 0.06 0.00", "C 1.52 -0.88 0.00", "C -1.32 2.37 0.00", "C 0.02 1.91 0.00", "C -1.32 3.85 0.00", "C 1.40 -2.30 0.00", "C 2.66 -3.06 0.00", "C 2.69 -0.06 0.00", "C 3.98 -0.77 0.00", "C 1.34 2.37 0.00", "C 2.65 1.51 0.00", "C 0.01 4.57 0.00", "C 1.34 3.85 0.00", "C 3.95 -2.28 0.00", "C 3.91 2.26 0.00", "C -4.00 -0.78 0.00", "C -3.96 -2.29 0.00", "C -2.67 -3.09 0.00", "C -2.71 -0.04 0.00", "C -1.64 -0.97 0.00", "C -3.91 2.26 0.00", "C -2.63 1.52 0.00", "C 0.00 -4.52 0.00", "C -1.38 -2.35 0.00", "C 0.01 -3.05 0.00"]}, "run_times": ["relaxation with r²SCAN+rVV10 in our DFT code (2 atoms): 4 s on 8 vCPUs (AMD EPYC).", "starting structures, relaxed by the learned potential PET-MAD-S 1.6 (71 atoms): 57 s on 4 vCPUs (AMD EPYC).", "r²SCAN+rVV10 relaxations in our DFT code, with searches for lower electronic states, 16 runs (71 to 72 atoms): 136 to 431 s each on 16 vCPUs (AMD EPYC, Intel Xeon).", "a search for resting places and paths, by the learned potential PET-MAD-S 1.6 (72 atoms): 310 s on 8 vCPUs (AMD EPYC).", "r²SCAN+rVV10 climbing elastic band in our DFT code, with a search for lower electronic states at its top (72 atoms): 885 s on 16 vCPUs (Intel Xeon).", "single points in our DFT code, with searches for lower electronic states, by r²SCAN+rVV10, rev-vdW-DF2, RPBE, 4 runs (1 to 72 atoms): 26 to 639 s each on 16 vCPUs (AMD EPYC, Intel Xeon).", "HSE06+rVV10 single point in our DFT code, started from r²SCAN+rVV10's, with searches for lower electronic states, 2 runs (72 atoms): 25 to 37 s each on one H100.", "single points in our DFT code, with searches for lower electronic states, by r²SCAN+rVV10 (71 atoms): 121 s on 16 vCPUs (AMD EPYC).", "HSE06+rVV10 single point in our DFT code, started from r²SCAN+rVV10's, with searches for lower electronic states, 2 runs (1 to 71 atoms): 13 to 25 s each on one H200.", "r²SCAN+rVV10 relaxation of the solid metal in our DFT code (1 atoms): 7 s on 8 vCPUs (AMD EPYC)."]}